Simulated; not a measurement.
{"formula": "Ge4Se3S", "space_group": "P-1", "property": "point defect", "of": {"defect": "As on Ge's site", "site": ["Ge", "2i", 0.244, 0.8698, 0.3799]}, "method": {"name": "HSE06 supercell at one k-point, with the atoms relaxed from where r²SCAN+rVV10 left them after a search in PBEsol, and corrected for its size, with r²SCAN+rVV10's changes of energy in a larger supercell of 144 atoms", "program": "VASP 6.6.1, with our DFT code for the band gap and the permittivities, and pydefect 0.10.1 for the correction", "known_error": "Twenty donors' levels were 0.13 eV from measured ones on average, but the eight deeper than 0.1 eV were 0.3 off and the worst 1.2; those tests had no larger supercell and no relaxation in the hybrid."}, "notes": ["Only the nearest neighbours are listed, so longer bonds may be left out. An element's sites are numbered in the order in which the structure lists them.", "The remaining notes are on the crystal's structure and ground state.", "The gap in r²SCAN+rVV10 is typically 20 to 30% too narrow, by our tests."], "values": {"host_band_gap_eV": 1.46, "stable_charges": [1, -1], "transition_levels": [{"charges": "+1/-1", "above_valence_band_eV": 0.92, "below_conduction_band_eV": 0.54}]}, "structure": {"cell": {"a": 5.877, "b": 5.877, "c": 11.481, "alpha": 101.78, "beta": 102.24, "gamma": 100.62}, "sites": [["Ge", "2i", 0.1279, 0.2457, 0.1247], ["Ge", "2i", 0.2415, 0.6162, 0.6207], ["Ge", "2i", 0.244, 0.8698, 0.3799], ["Ge", "2i", 0.3624, 0.255, 0.8678], ["Se", "2i", 0.2074, 0.6968, 0.1511], ["Se", "2i", 0.2975, 0.8065, 0.8499], ["Se", "2i", 0.3034, 0.2988, 0.3547], ["S", "2i", 0.1889, 0.2113, 0.6501]], "relaxed_in": "r²SCAN+rVV10", "starting_structure": "an ordered model of a disordered alloy, made by putting other elements into a structure from the Materials Project or the Crystallography Open Database and relaxing it with the learned potential PET-OMat"}, "ground_state": {"method": "r²SCAN+rVV10", "program": "our DFT code", "energy_above_hull_meV_per_atom": 31, "magnetic_order": "none"}, "notes_on_the_results": {"notes": ["Charges from +1 to −1 were calculated, in a supercell of 64 atoms whose images lie 11.8 Å apart. There, at one mean-value k-point, away from Γ, VASP relaxed 33 defect structures with PBEsol, and then, with r²SCAN+rVV10, the best at each charge that the defect held. A relaxation stops, often at its first step in the second functional, once it is predicted to gain under 4 meV more in the first or 8 meV in the second, and that gain is counted. One that runs out of steps may have up to 50 meV left. The size correction (after Kumagai and Oba) uses a static permittivity of 17 to 22 by axis. Each of three sites of Ge had its own search through the charges. The numbers here are for the site Ge3, on which the defect costs least in r²SCAN+rVV10, to within 0.05 eV, at a charge of −1. Of the four sites that Ge has, only three were calculated.", "VASP then relaxed the perfect cell and three of the defect's structures in HSE06, on the same lattice but without dispersion forces. The perfect cell's atoms moved by up to 0.01 Å, which gained 0.02 eV, and the defect's structures were given the same moves beforehand. The valence-band top is the perfect cell's highest level, moved by r²SCAN's step from its k-point to the true top. The gap of 1.46 eV is HSE06's by our DFT code on r²SCAN's structure, plus the 0.01 eV by which relaxing widened it at the cell's k-point.", "With r²SCAN+rVV10, VASP also relaxed the states that are stable or nearly so in a larger supercell, of 144 atoms whose images lie 15.6 Å apart, and corrected them likewise. That changed their energies by −0.01 eV at +1, −0.02 eV at 0 and −0.01 eV at −1. HSE06 wasn't run in that cell, and its energies at those charges are given the same changes.", "As the Fermi level rises through the gap, the defect's charge goes from +1 to −1. (+1/−1) lies 0.92 eV above the valence-band top and 0.54 eV below the conduction-band bottom. It takes more than one electron at once (negative U), and there the charge 0 lies 0.19 eV higher.", "Counting from the valence-band top, the study from r²SCAN+rVV10's energies, in HSE06's gap of 1.45 eV on r²SCAN's structure, has (+1/−1) at 0.86 eV.", "At a charge of +1, it has 1 S at 2.29 Å and 2 Se at 2.44 Å, where Ge had 1 S at 2.43 Å and 2 Se at 2.56 Å. At a charge of −1, it has 2 Se at 2.44 Å and 1 Ge at 2.57 Å, where Ge had 1 S at 2.43 Å and 2 Se at 2.56 Å, and lies 0.9 Å off the site.", "The defect's own relaxation in HSE06 gained 0.01 eV at +1, 0.01 eV at 0 and 0.03 eV at −1.", "The following capture's numbers are only for information, and aren't settled, since one of its two states isn't counted as stable. At a charge of 0 the defect can capture an electron from the conduction-band bottom, which frees 0.73 eV. The atoms then move, by 8.3 amu^½ Å in mass-weighted distance, and give 0.67 eV to phonons, so the emission peaks at 0.06 eV. Of that relaxation, 0.08 eV is the correction for the cell's size, mostly for the ions' polarisation beyond it. The motion and its forces are only those within the cell. By the forces that set off that motion, the phonons' mean energy is 12 meV, and so the Huang–Rhys factor is 58. That makes the band 0.21 eV wide at half its height in the cold, and 0.44 eV at 300 K. The two states' parabolas cross 0.00 eV up, which is the classical barrier to capture without light. Any error in HSE06's gap passes into these energies. This capture is at the level (0/−1), 0.73 eV above the valence-band top and 0.73 eV below the conduction-band bottom. That isn't among the levels above, since the state at a charge of 0 misses being stable by 0.19 eV where it comes nearest. In that state, with one unpaired electron and 59% of the atoms' spin on one As, it has 2 Se at 2.40 Å, where Ge had 1 S at 2.43 Å and 2 Se at 2.56 Å, and lies 0.4 Å off the site.", "The levels on the other sites are only for information, and are from r²SCAN+rVV10's energies in the first supercell, counted from HSE06's valence-band top. On Ge1 it costs 0.09 eV less in mid-gap, and has (+1/−1) at 0.98 eV. On Ge2 it costs 0.01 eV more in mid-gap, and has (+1/−1) at 0.93 eV."]}, "run_times": {"this_property": ["Our DFT code, r²SCAN single point (16 atoms, 32 k-points): 13 s on 4 vCPUs (AMD EPYC).", "Our DFT code, r²SCAN single point (16 atoms, 140 k-points): 18 s on 16 vCPUs (AMD EPYC).", "Our DFT code, r²SCAN single point with band energies, 3 runs (16 atoms): from 8 s (60 k-points, bands at 4 k-points) to 20 s (32 k-points, bands at 133 k-points) on 16 vCPUs (AMD EPYC), summing to 41 s.", "Our DFT code, r²SCAN single point with band energies (16 atoms, 32 k-points, bands at 15 k-points): 17 s on 4 vCPUs (AMD EPYC).", "Our DFT code, HSE06 single point with band energies (16 atoms, 60 k-points, bands at 9 k-points): 6.8 min on 32 vCPUs (AMD EPYC).", "Our DFT code, r²SCAN DFPT Γ-point phonons, permittivity and Born charges with their ground state (16 atoms, 84 k-points, 216-point k-mesh for the density and further k-points of its own for the field's response): 7.6 min on 16 vCPUs (AMD EPYC).", "pydefect, finite-size charge corrections, 35 runs: 2 to 4 s each on 4 vCPUs (AMD EPYC), summing to 80 s.", "Its runs, timed or not, include those on the perfect crystal, and the semilocal search for the defect's structures."]}}